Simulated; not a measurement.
{"formula": "ZnCr2O4", "space_group": "Fd-3m", "property": "the optical frequencies, with the atoms that move in each", "method": {"name": "lattice dynamics at Γ, starting from the crystal as relaxed in PBE+D3", "program": "our DFT code", "run_in": "PBE+D3", "as_run": ["Our DFT code calculated the vibrations at Γ by perturbation theory in PBE+D3, for the relaxed crystal, in its magnetic order and averaged over that order's domains."], "in_general": "The harmonic frequencies at the zone centre of the primitive cell are calculated in the ground state's own method and magnetic order, for a metal or an insulator. They leave out the longitudinal shift, anharmonicity and the rest of the zone, so they can't show that a crystal is stable. Against 15 or more crystals' measurements, r²SCAN's and HSE06's highest frequency was typically 2 or 3% off, more if soft. Our DFT code gives the force constants, or VASP the forces on displaced atoms, from which our own scripts take them. The scripts impose the crystal's symmetry and the acoustic sum rule, and find the modes."}, "notes": ["Our DFT code calculated the vibrations at Γ by perturbation theory in PBE+D3, for the relaxed crystal, in its magnetic order and averaged over that order's domains."], "structure": {"origin_choice": 2, "cell": {"a": 8.33}, "sites": [["Zn", "8a", 0.125, 0.125, 0.125], ["Cr", "16d", 0.5, 0.5, 0.5], ["O", "32e", 0.2612, 0.2612, 0.2612]], "relaxed_in": "PBE+D3", "starting_structure": "a measured one from the Crystallography Open Database"}, "values": {"lowest_optical_vibration_at_Γ_in_cm⁻¹": 166, "highest_vibration_at_Γ_without_the_longitudinal_shift_in_cm⁻¹": 662}, "notes_on_the_results": {"notes": ["Optical vibrations at Γ in cm⁻¹, each with the element that has the largest share of its kinetic energy: 166 (×3, 51% Zn), 178 (×3, 95% Zn), 200 (×3, 79% Cr), 281 (×2, 96% Cr), 336 (×3, 67% Cr), 398 (91% Cr), 417 (×3, 100% O), 434 (×2, 100% O), 441 (×3, 79% O), 466 (×2, 96% O), 472 (×3, 66% O), 489 (×3, 97% O), 579 (×3, 98% O), 592 (×3, 79% O), 637 (91% O), 662 (100% O). In a polar crystal these are the transverse frequencies.", "Each element's frequency in cm⁻¹, if one of its atoms moved in every primitive cell, all in step, with the other atoms held, as a root mean square over sites and directions: Zn 204, Cr 325 and O 485. The root mean square of all the frequencies at Γ, with the three acoustic ones as zero, is 413 cm⁻¹."]}, "run_times": {"this_calculation": ["Our DFT code, PBE+D3 DFPT Γ-point phonons with their ground state (28 atoms, 64 k-points, spin-polarised): 20 min on 16 vCPUs (Intel Xeon)."]}}